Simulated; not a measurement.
{"formula": "BiSbO4", "space_group": "C2/c", "property": "point defect", "of": {"defect": "Sm on Bi's site"}, "method": {"name": "r²SCAN supercell at one k-point, searched from several starting structures in PBEsol, corrected for its size, and set against HSE06's band edges, with the 4f electrons of Sm held in the core, as many as Sm³⁺ has", "program": "VASP 6.6.1, with our DFT code for the band edges and the permittivity, and pydefect 0.10.1 for the correction", "known_error": "This sort of defect wasn't checked systematically, but donors' levels deeper than 0.1 eV were 0.4 eV from measured ones on average, and anion vacancies' 0.6 eV; any level at which the 4f shell of Sm gains or loses an electron is missing, and so is any charge that needs one; formation energies were 0.5 eV off for Schottky and Frenkel pairs, nearly all in halides, and a like calculation of neutral oxygen vacancies was 0.8 eV off."}, "notes": ["Charges from +2 to −2 were calculated, in a supercell of 60 atoms whose images lie 9.5 Å apart. There, at one mean-value k-point, away from Γ, VASP relaxed 17 defect structures with PBEsol, and then, with r²SCAN, the best at each charge that the defect held. A relaxation stops, often at its first step in the second functional, once it is predicted to gain under 4 meV more in the first or 8 meV in the second, and that gain is counted. One that runs out of steps may have up to 50 meV left. The size correction (after Kumagai and Oba) uses a static permittivity of 15 to 25 by axis.", "The 4f electrons of Sm are held in the core, so any band edge, level or trapping that they would bring is left out.", "O₂ is taken as no richer than at 1000 K and 1 bar, and all else is at 0 K.", "The remaining notes are on the crystal's structure and ground state.", "With spin–orbit coupling a gap in r²SCAN is usually too narrow, so it needn't be nearer the real one than the gap without."], "caution": "Some of these results are doubtful; see the notes after them.", "structure": {"cell": {"a": 12.056, "b": 4.917, "c": 5.507, "beta": 104.96}, "sites": [["Bi", "4e", 0, 0.2379, 0.25], ["Sb", "4c", 0.25, 0.25, 0], ["O", "8f", 0.0963, 0.0921, 0.9614], ["O", "8f", 0.1879, 0.4599, 0.6828]], "relaxed_in": "r²SCAN", "starting_structure": "a measured one from the Crystallography Open Database"}, "values": {"host_band_gap_eV": 4.29, "stable_charges": [0, -2], "further_charges_may_be_stable": true, "transition_levels": [{"charges": "0/-2", "above_valence_band_eV": 4.2, "below_conduction_band_eV": 0.1}], "formation_energy_with_fermi_level_at_valence_band_top_eV": {"0": 0.51, "-2": 8.91}, "formation_energy_with_fermi_level_in_mid_gap_eV": 0.51, "growth_for_these_energies": {"favours_the_defect": "most", "chemical_potentials_from_elements_at_0_K_eV": {"Sm": -6.54, "Bi": -0.09}, "in_equilibrium_with": ["solid SmSbO₄ from the Materials Project"]}}, "ground_state": {"method": "r²SCAN", "program": "our DFT code", "energy_above_hull_meV_per_atom": 0, "magnetic_order": "none"}, "notes_on_the_results": {"notes": ["Aligned by the mean electrostatic potential, HSE06's valence-band top lies 0.77 eV below r²SCAN's, and its conduction-band bottom 0.23 eV above r²SCAN's, whose gap is 3.29 eV with the supercell's settings. These values leave out spin–orbit coupling, which narrows the ground state's gap by 0.19 eV. Unless it is said below, a deep level stays put while those edges move, so its depth changes by that edge's shift.", "The level (0/−2) is where those two charges cross, but the charge −1 may be stable between them, since its hole might trap itself in so polar a crystal, and no distortion that would trap it was calculated. The charge of 0 may not be stable at all, since the state at a charge of −1 may lie lower.", "At a charge of 0, it has 6 O at 2.29 to 2.60 Å, where Bi had 4 O at 2.15 to 2.31 Å. At a charge of −2, it has 7 O at 2.31 to 2.63 Å, where Bi had 5 O at 2.15 to 2.81 Å. At a charge of +1 the defect has the localised hole. 75% of its orbital is on one O. The O's bond to Sb, of 1.94 Å, lengthens by 0.07 Å, its bond to Bi, of 2.27 Å, lengthens by 0.24 Å, and its bond to Sm, of 2.29 Å, lengthens by 0.13 Å.", "At a charge of +2 it or the atoms near it can rearrange, but the best such structure that was found misses being stable by 0.06 eV where it comes nearest: it has 8 O at 2.37 to 2.81 Å, where Bi had 4 O at 2.15 to 2.31 Å, and lies 0.4 Å off the site, and 2 O atoms have moved 0.7 Å off their sites, and two O have formed a bond of 1.49 Å.", "The following capture's numbers are only for information, and aren't settled, since the energy of one of its two charges isn't. At a charge of +1 the defect can capture an electron from the conduction-band bottom, which frees 3.75 eV. The atoms then move, by 4.1 amu^½ Å in mass-weighted distance, and give 1.03 eV to phonons, so the emission peaks at 2.72 eV. Of that relaxation, 0.29 eV is the correction for the cell's size, mostly for the ions' polarisation beyond it. The motion and its forces are only those within the cell. By the forces that set off that motion, the phonons' mean energy is 44 meV, and so the Huang–Rhys factor is 24. That makes the band 0.50 eV wide at half its height in the cold, and 0.60 eV at 300 K. The two states' parabolas cross 1.8 eV up, which is the classical barrier to capture without light. Any error in HSE06's gap passes into these energies.", "These further numbers aren't settled. With a calculated band mass of 9 free-electron masses, a hydrogen-like model would bind the hole at a charge of −1 by roughly 1.3 eV, though it doesn't hold for so tight an orbit.", "A hole traps itself beside it by 0.55 eV, and in the perfect crystal by 0.43 eV, so the defect hardly binds it, and the energy and levels at a charge of +1 aren't counted.", "These numbers aren't settled, and are only for information. With the Fermi level at the valence-band top, the formation energy came out at 0.03 eV at a charge of +2 and −0.04 eV at +1. A localised carrier's energy is from an orbital of the distorted cell without it, and moves with its band edge from r²SCAN to HSE06. Counted from the valence-band top, the runs put the level (+1/0) at 0.55 eV.", "The level (0/−2) lies inside r²SCAN's own conduction band, and would leave the gap if it moved with that edge to HSE06's. The level (0/−2) lies so near the conduction-band bottom that the charge −2 may not be stable. An electron that might trap itself beside it wasn't sought. Only the nearest neighbours are listed, so longer bonds may be left out. In such a compound of Bi, HSE06's gap may be too wide as well as too narrow, and the levels' depths err with it. The edges' error also passes into the formation energies of charged states, and of those with a shallow or localised carrier.", "The remaining notes are on the crystal's structure and ground state.", "Without spin–orbit coupling, a wide gap in r²SCAN of an oxide of Bi is typically within about 10% of the measured edge of absorption."]}, "run_times": {"this_property": ["Our DFT code, r²SCAN single point (12 atoms, 60 k-points): 7 s on 4 vCPUs (AMD EPYC).", "Our DFT code, HSE06 single point with band energies (12 atoms, 48 k-points, bands at 1 k-point): 37 s on 16 vCPUs (AMD EPYC).", "Our DFT code, r²SCAN single point with band energies (12 atoms, 120 k-points, bands at 4 k-points): 11 s on 4 vCPUs (AMD EPYC).", "Our DFT code, r²SCAN DFPT Γ-point phonons, permittivity and Born charges with their ground state (12 atoms, 60 k-points, further k-points of its own for the field's response): 15 s on 16 vCPUs (AMD EPYC).", "pydefect, finite-size charge corrections, 22 runs: 2 to 4 s each on 4 vCPUs (AMD EPYC), summing to 57 s.", "Its runs, timed or not, include those on the perfect crystal, and any on an element, but not those behind its hull of competing phases."]}}